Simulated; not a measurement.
{"formula": "SrGdCuSe3", "space_group": "Pnma", "property": "altermagnetism and spin splitting", "method": {"name": "r²SCAN+rVV10", "program": "dft", "known_error": "Its classing of a given order agreed with a second analysis for all 137 antiferromagnets in our tests, so it is as sure as the calculated order and structure."}, "notes": ["These values belong to the calculated collinear order, which may well not be the real one, and another order would have others.", "The remaining notes are on the crystal's structure and ground state.", "The gap in r²SCAN+rVV10 is typically 20 to 30% too narrow, by our tests.", "r²SCAN+rVV10 can choose the wrong magnetic order, or give one to a crystal that really has none."], "caution": "Some of these results are doubtful; see the notes after them.", "values": {"is_altermagnet": false, "largest_spin_moment_within_a_sphere_μB": 6.98, "best_other_order_less_best_altermagnet_meV_per_magnetic_atom": 0.0}, "structure": {"cell": {"a": 10.679, "b": 4.086, "c": 13.452}, "sites": [["Sr", "4c", 0.2278, 0.25, 0.0001], ["Gd", "4c", 0.4848, 0.25, 0.2429], ["Cu", "4c", 0.2623, 0.25, 0.7217], ["Se", "4c", 0.0874, 0.25, 0.6054], ["Se", "4c", 0.2383, 0.25, 0.328], ["Se", "4c", 0.4474, 0.25, 0.6144]], "relaxed_in": "r²SCAN+rVV10", "starting_structure": "a calculated one from the Materials Project"}, "ground_state": {"method": "r²SCAN+rVV10", "program": "dft", "energy_above_hull_meV_per_atom": 0, "magnetic_order": "antiferromagnetic", "kind_of_order_is_decided_in_this_method": false}, "notes_on_the_results": {"notes": ["In the calculated order, spins are parallel out to 4.09 Å, and opposed in all of the Gd–Gd pairs at 5.34 Å and in all at 6.73 Å. The real crystal's pattern can be another.", "It isn't an altermagnet, since an inversion takes one spin's atoms to the other's, which makes the two spins' bands the same at every k-point. Of the orders that were searched, the best altermagnet lies within 0.5 meV per Gd of it, which is too close to rank. That compares the best order of each sort on the structure and k-points of the search's rougher runs, and so leaves out what each gains by relaxing.", "The remaining notes are on the crystal's structure and ground state.", "The magnetic order is undecided, since the lowest states are too close to rank with confidence.", "The gap depends on the order: in r²SCAN+rVV10 and on the same k-points, another state, with a net moment of 3.5 μB per formula unit, has a gap that is 0.12 eV narrower."]}}